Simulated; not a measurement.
{"formula": "C10H10AuN2S8", "space_group": "P-1", "property": "Bader charges", "method": {"name": "r²SCAN+rVV10, with Bader's analysis of the density", "program": "our DFT code", "known_error": "In our tests on over 100 crystals, our DFT code's and VASP's mean charges of an element differed by 0.01 e in the median, and by about 0.3 e at most, in perchlorates, where our DFT code's match a calculation with all the electrons."}, "notes": ["Sites are numbered by element in the order of the structure's list, and are given only where an element's atoms differ by 0.05 e or more.", "A Bader charge is not an oxidation state: in a salt it's usually smaller, and in an alloy it also counts how the atoms share the space.", "Our own script averages the atoms' charges, and gives any maximum of the density on a bond between two like atoms of a non-metal or metalloid to those atoms.", "The values leave out spin–orbit coupling."], "caution": "The crystal's structure or ground state is in some doubt; see the notes after the results.", "values": {"mean_charges_e": {"N": -1.25, "H": 0.04, "Au": 0.41, "C": 0.04, "S": 0.15}, "charges_of_unlike_sites_e": {"C1": 0.39, "C2": 0.34, "C3": -0.41, "C4": -0.41, "C5": -0.01, "C6": -0.09, "C7": 0.38, "C8": 0.34, "C9": -0.01, "C10": -0.1, "S1": -0.01, "S2": 0.21, "S3": 0.1, "S4": 0.3, "S5": 0.3, "S6": 0.09, "S7": 0.01, "S8": 0.21}, "mean_basin_volumes_Å3": {"N": 17.7, "H": 6.6, "Au": 21.1, "C": 9.1, "S": 23.7}}, "structure": {"cell": {"a": 7.469, "b": 7.887, "c": 15.054, "alpha": 89.57, "beta": 86.41, "gamma": 66.15}, "sites": [["N", "2i", 0.2001, 0.0763, 0.1906], ["N", "2i", 0.2854, 0.5829, 0.7336], ["H", "2i", 0.1043, 0.7061, 0.0008], ["H", "2i", 0.1328, 0.6199, 0.1625], ["H", "2i", 0.1505, 0.1303, 0.7712], ["H", "2i", 0.1371, 0.0508, 0.9304], ["H", "2i", 0.2622, 0.7854, 0.0543], ["H", "2i", 0.2773, 0.8502, 0.8652], ["H", "2i", 0.36, 0.5895, 0.9815], ["H", "2i", 0.39, 0.4964, 0.1425], ["H", "2i", 0.4103, 0.0227, 0.7642], ["H", "2i", 0.3967, 0.9547, 0.93], ["Au", "2i", 0.2425, 0.8296, 0.4622], ["C", "2i", 0.2139, 0.0251, 0.2771], ["C", "2i", 0.2184, 0.234, 0.1811], ["C", "2i", 0.2427, 0.1448, 0.3366], ["C", "2i", 0.237, 0.5167, 0.5881], ["C", "2i", 0.2434, 0.6625, 0.032], ["C", "2i", 0.249, 0.5431, 0.1121], ["C", "2i", 0.2663, 0.6366, 0.6474], ["C", "2i", 0.273, 0.4226, 0.7426], ["C", "2i", 0.2727, 0.9825, 0.889], ["C", "2i", 0.281, 0.0968, 0.8087], ["S", "2i", 0.1991, 0.8207, 0.3106], ["S", "2i", 0.2091, 0.3398, 0.0798], ["S", "2i", 0.2018, 0.5542, 0.4776], ["S", "2i", 0.2367, 0.3254, 0.6442], ["S", "2i", 0.2562, 0.3301, 0.2793], ["S", "2i", 0.2759, 0.1089, 0.4475], ["S", "2i", 0.288, 0.8375, 0.6135], ["S", "2i", 0.292, 0.3129, 0.8433]], "relaxed_in": "r²SCAN+rVV10", "starting_structure": "a measured one from the Crystallography Open Database"}, "ground_state": {"method": "r²SCAN+rVV10", "program": "our DFT code", "energy_above_hull_meV_per_atom": 201, "magnetic_order": "none"}, "notes_on_the_results": {"notes": ["The remaining notes are on the crystal's structure and ground state.", "In r²SCAN+rVV10, a gap as narrow as this crystal's is often half the real one, or less."]}, "run_times": {"this_property": ["Our DFT code, r²SCAN+rVV10 single point with Bader charges (62 atoms, 60 k-points): 76 s on 16 vCPUs (Intel Xeon)."]}}